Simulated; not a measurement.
{"material": "amorphous SiO₂/largely crystalline HfO₂ with an oxide layer of 75% P and 25% Nd", "family": "dipole layers between amorphous silica and largely crystalline hafnia", "design": {"dopant": "P", "codopant": "Nd", "share": 25}, "added_cations_1e14_per_cm2": {"Nd": 1.81, "P": 5.44}, "method": "Learned potentials made this structure. NEP89 quenched the two films, and PET-MAD relaxed them, and then, with every mass set to 25 u, melted the middle of the stack at 5000 K, held it at 3200 K for 4.5 ps, cooled it to 1400 K in 9 ps and then to 100 K, and relaxed it. r²SCAN in our DFT code at 500 eV (PAW, Γ point, dipole correction) then relaxed it for up to 12 steps, towards 0.12 eV/Å. Atoms tagged 0 stayed where the potentials put them, and those tagged 2 moved as one body. The undoped stacks' and crystalline oxides' values were calculated beforehand in our DFT code, with the same PAW files. A threshold shift is the vacuum step of a blank, which is the same stack with a layer of HfO₂, less this stack's. The learned potential is poor for open 4f shells, so it melted La in place of Nd, and only the DFT relaxation tells the two apart. There Nd is trivalent, with its 4f electrons held in the core, so their levels are left out of the gap. In trials with P alone, no chain of bonds joined the silica to the hafnia in 3 of 16 cells. The shift of such a cell is that of two separate faces with the oxide between them, and not of a bonded gate stack.", "check_against_measurements": "This method missed its check: for six elements, differences between mean shifts were 0.32 V off, where 0.25 was allowed and predicting no change gives 0.44. That supports a large change's direction, and not its size. The other quantities are unchecked. No measured shift was compared for Nd. No measured shift was compared for P.", "limits": "There is no silicon channel, gate metal or fixed charge, and the layer was put at the interface by hand. The potentials have no explicit long-range electrostatics. PET-MAD's energies favour large dipoles more than r²SCAN's do, so it probably exaggerates differences between layers. The slab's free faces can set its gap. The melt's height is fixed by an assumed volume for each oxide, which the added thickness mostly repeats.", "note": "This is one small glass. Its step scatters from glass to glass by 0.6 to 1.2 V, depending on the layer, so only the mean of many is a prediction. A state's shares are as our DFT code divides it among the atoms, and another division would give other shares.", "caution": "Some of these results are doubtful; see the notes after them.", "zero_of_the_shifts": "The blank only adds HfO₂ to HfO₂, which should shift nothing, yet its vacuum step lies 0.26 ± 0.05 V from that of the stack with no layer, for an unknown cause. So the zero of these shifts is unsure by about that much, and those from the blank were mostly more negative than the measured ones.", "threshold_shift_of_all_cells_V": {"mean": -0.706, "standard_error": 0.099, "cells": 126, "mean_from_the_stack_with_no_layer": -0.432}, "r2SCAN": {"vacuum_step_hafnia_less_silica_eV": 1.387, "slab_gap_eV": 1.666, "highest_filled_state_shares": {"O": 0.96, "Si": 0.0, "Hf": 0.04, "P": 0.0, "Nd": 0.0}, "lowest_empty_state_shares": {"O": 0.5, "Si": 0.5, "Hf": 0.0, "P": 0.0, "Nd": 0.0}, "threshold_shift_V": -2.776, "largest_force_left_eV_per_angstrom": 0.07, "dopants": {"Nd": {"effective_coordination_number": 5.48, "oxygen_bond_angstrom": 2.37, "share_of_its_oxygens_on_Si": 0.18, "share_of_its_oxygens_on_Hf": 0.55}, "P": {"effective_coordination_number": 3.89, "oxygen_bond_angstrom": 1.534, "share_of_its_oxygens_on_Si": 0.27, "share_of_its_oxygens_on_Hf": 0.5}}, "Si_O_Si_bridges": 45, "oxygens_on_one_Si": 7, "O_O_bonds": 0}, "structure_from_the_learned_potentials": {"cell_angstrom": [10.5, 10.5, 30.0], "elements": "O O O Si O O Si Si O O O O O O Si O O Si Si O O O Si O O Si Si Si Si O O O Si Si O O O O O O O O O Si O Si O O O O O O Si Si Si O Si O Si O Si O O Si O Si Si O O O O O O O Hf O O O Hf O O O Hf O O O O Hf Hf Hf O Hf Hf Hf O Hf Hf O Hf O Hf Hf O O O Hf Hf O O O O O Hf O O O Hf O O O Hf Hf O Hf O Hf Hf O O O O O O O O O Hf O O O O O O O O O O O O P O O O P P O O P Nd O P O P O Nd O O O O O", "tags": "00101011101100111000011000001111010101111000110011001100011111110000110021212221121112122211212111211121221221111212221222212111111222112222121211111111111111111111111111", "positions_angstrom": [[1.993, 1.491, 8.794], [4.124, 2.274, 7.397], [1.998, 8.776, 12.359], [9.264, 4.665, 5.873], [8.669, 9.356, 10.41], [5.684, 2.677, 5.366], [4.697, 9.879, 9.412], [3.954, 3.89, 11.074], [8.045, 1.297, 9.909], [8.797, 4.752, 7.428], [6.933, 8.88, 12.22], [1.027, 5.692, 9.55], [2.145, 7.383, 7.857], [10.11, 0.345, 8.55], [6.891, 4.998, 11.447], [9.865, 8.449, 12.43], [3.452, 3.583, 9.585], [0.971, 0.713, 7.787], [4.201, 2.12, 5.791], [4.209, 0.537, 5.429], [8.827, 8.846, 5.883], [3.973, 2.526, 11.932], [8.649, 10.408, 9.21], [0.707, 1.694, 6.504], [6.186, 9.282, 5.862], [2.077, 8.446, 6.625], [9.853, 7.606, 6.192], [4.667, 9.713, 6.25], [4.873, 1.218, 11.647], [4.476, 7.928, 11.977], [4.644, 5.687, 13.873], [7.503, 4.289, 9.828], [0.854, 7.152, 8.822], [5.963, 4.949, 14.315], [7.365, 2.613, 7.497], [2.754, 4.868, 11.617], [4.688, 10.034, 7.839], [3.296, 9.4, 10.122], [0.932, 6.485, 12.075], [0.741, 8.188, 10.062], [4.117, 10.488, 12.396], [10.065, 7.369, 7.819], [2.804, 2.816, 5.218], [7.881, 3.848, 8.414], [4.971, 0.85, 10.057], [7.917, 1.457, 11.532], [1.689, 9.894, 7.229], [1.978, 3.761, 7.495], [6.67, 4.346, 12.991], [6.667, 6.57, 11.124], [3.549, 8.567, 5.949], [7.71, 10.076, 7.886], [3.444, 9.172, 11.73], [1.263, 5.237, 11.085], [2.926, 2.761, 8.364], [8.186, 3.61, 5.2], [1.425, 3.113, 6.11], [5.776, 8.754, 9.862], [8.494, 9.324, 12.332], [8.757, 0.426, 12.407], [5.99, 7.992, 11.291], [8.66, 2.845, 11.828], [6.398, 1.509, 12.077], [0.685, 8.06, 11.669], [9.304, 6.249, 5.456], [7.235, 2.443, 5.874], [7.643, 9.903, 6.275], [7.726, 0.898, 5.584], [5.383, 4.517, 10.92], [8.611, 5.242, 11.835], [0.268, 4.088, 5.54], [0.856, 7.983, 5.641], [8.281, 4.896, 24.748], [9.713, 8.388, 21.24], [1.737, 3.144, 24.372], [7.082, 6.004, 14.908], [8.279, 1.397, 24.743], [0.266, 10.145, 22.986], [9.652, 8.394, 23.273], [1.353, 9.25, 17.768], [9.457, 2.13, 18.3], [0.264, 3.146, 22.984], [3.287, 9.064, 17.467], [1.701, 7.824, 20.665], [7.17, 3.965, 20.143], [2.989, 10.152, 22.788], [4.153, 8.603, 21.165], [1.738, 10.145, 24.374], [1.738, 6.643, 24.367], [6.989, 6.644, 24.375], [4.768, 5.0, 21.104], [5.184, 10.418, 19.967], [4.404, 8.396, 23.27], [3.719, 6.743, 20.465], [3.032, 8.396, 24.74], [8.814, 10.03, 20.622], [7.124, 5.88, 20.846], [8.331, 6.912, 19.703], [6.985, 3.144, 24.372], [3.835, 2.468, 16.754], [5.191, 3.09, 20.004], [9.136, 3.056, 20.027], [0.589, 1.395, 24.8], [5.256, 9.192, 18.231], [3.032, 4.894, 24.738], [9.652, 1.395, 23.272], [2.064, 9.715, 20.834], [5.841, 8.398, 24.8], [5.514, 3.143, 22.982], [6.908, 9.437, 20.345], [9.075, 1.458, 21.14], [8.803, 9.544, 18.663], [7.056, 8.266, 18.513], [2.99, 6.646, 22.784], [0.248, 6.637, 18.386], [5.516, 6.646, 22.986], [4.399, 1.394, 23.272], [0.591, 4.897, 24.798], [0.704, 3.105, 20.148], [8.24, 10.145, 22.789], [6.987, 10.145, 24.372], [9.65, 4.895, 23.273], [8.282, 8.395, 24.746], [10.432, 6.691, 20.283], [0.591, 8.392, 24.799], [1.864, 6.23, 17.35], [10.46, 0.096, 17.952], [1.102, 5.497, 15.633], [1.914, 5.314, 20.268], [0.398, 10.484, 19.996], [5.799, 6.945, 19.824], [8.238, 6.645, 22.79], [0.266, 6.644, 22.978], [5.84, 4.894, 24.797], [4.571, 1.45, 21.188], [3.197, 10.246, 19.329], [4.403, 4.894, 23.268], [5.838, 1.394, 24.799], [2.985, 3.14, 22.785], [3.031, 1.396, 24.748], [3.289, 7.155, 18.556], [8.236, 3.148, 22.788], [9.493, 4.993, 21.033], [5.518, 10.146, 22.979], [0.251, 4.018, 11.432], [1.448, 1.521, 17.226], [9.81, 3.971, 13.774], [7.299, 9.098, 16.494], [5.956, 1.497, 19.109], [4.541, 3.898, 16.727], [3.565, 5.003, 16.432], [3.257, 0.184, 16.115], [1.516, 4.242, 18.069], [1.839, 3.915, 19.568], [8.524, 9.005, 15.616], [2.05, 2.272, 14.993], [5.596, 3.859, 15.54], [9.448, 4.052, 12.343], [2.625, 6.413, 14.174], [9.666, 9.892, 16.116], [2.616, 1.563, 16.194], [3.158, 3.188, 19.636], [7.988, 6.199, 16.165], [7.085, 6.592, 17.306], [0.074, 3.492, 16.104], [5.225, 4.004, 18.061], [2.777, 7.661, 16.065], [8.294, 9.205, 14.141], [8.779, 4.962, 16.443], [8.96, 7.41, 15.777]]}, "structure_after_r2SCAN": {"cell_angstrom": [10.5, 10.5, 30.0], "elements": "O O O Si O O Si Si O O O O O O Si O O Si Si O O O Si O O Si Si Si Si O O O Si Si O O O O O O O O O Si O Si O O O O O O Si Si Si O Si O Si O Si O O Si O Si Si O O O O O O O Hf O O O Hf O O O Hf O O O O Hf Hf Hf O Hf Hf Hf O Hf Hf O Hf O Hf Hf O O O Hf Hf O O O O O Hf O O O Hf O O O Hf Hf O Hf O Hf Hf O O O O O O O O O Hf O O O O O O O O O O O O P O O O P P O O P Nd O P O P O Nd O O O O O", "tags": "00101011101100111000011000001111010101111000110011001100011111110000110021212221121112122211212111211121221221111212221222212111111222112222121211111111111111111111111111", "positions_angstrom": [[1.993, 1.491, 8.794], [4.124, 2.274, 7.397], [2.012, 9.02, 12.3], [9.264, 4.665, 5.873], [8.623, 9.417, 10.356], [5.684, 2.677, 5.366], [4.748, 10.004, 9.412], [4.067, 4.017, 11.002], [8.12, 1.432, 9.824], [8.797, 4.752, 7.428], [6.946, 9.068, 12.183], [1.04, 5.723, 9.588], [2.145, 7.383, 7.857], [10.11, 0.345, 8.55], [6.981, 5.181, 11.343], [9.87, 8.485, 12.288], [3.496, 3.601, 9.556], [0.971, 0.713, 7.787], [4.201, 2.12, 5.791], [4.209, 0.537, 5.429], [8.827, 8.846, 5.883], [4.162, 2.69, 11.898], [8.64, 10.479, 9.184], [0.707, 1.694, 6.504], [6.186, 9.282, 5.862], [2.077, 8.446, 6.625], [9.853, 7.606, 6.192], [4.667, 9.713, 6.25], [5.02, 1.361, 11.617], [4.464, 8.104, 11.923], [5.15, 6.263, 13.707], [7.54, 4.379, 9.797], [0.854, 7.152, 8.822], [6.322, 5.34, 14.181], [7.365, 2.613, 7.497], [2.903, 5.012, 11.558], [4.688, 10.034, 7.839], [3.319, 9.612, 10.096], [1.149, 6.656, 12.084], [0.794, 8.245, 10.015], [4.211, 10.662, 12.358], [10.065, 7.369, 7.819], [2.804, 2.816, 5.218], [7.881, 3.848, 8.414], [5.088, 0.978, 10.017], [8.06, 1.613, 11.463], [1.689, 9.894, 7.229], [1.978, 3.761, 7.495], [6.826, 4.523, 12.861], [6.764, 6.756, 11.05], [3.549, 8.567, 5.949], [7.71, 10.076, 7.886], [3.47, 9.385, 11.697], [1.383, 5.361, 11.14], [2.926, 2.761, 8.364], [8.186, 3.61, 5.2], [1.425, 3.113, 6.11], [5.792, 8.859, 9.843], [8.549, 9.455, 12.224], [8.955, 0.544, 12.206], [6.016, 8.136, 11.292], [8.806, 2.997, 11.736], [6.552, 1.624, 12.03], [0.757, 8.183, 11.635], [9.304, 6.249, 5.456], [7.235, 2.443, 5.874], [7.643, 9.903, 6.275], [7.726, 0.898, 5.584], [5.445, 4.736, 10.81], [8.75, 5.403, 11.674], [0.268, 4.088, 5.54], [0.856, 7.983, 5.641], [8.433, 5.567, 24.386], [9.876, 9.056, 20.883], [1.889, 3.814, 24.01], [7.617, 6.215, 14.707], [8.431, 2.068, 24.382], [0.418, 10.816, 22.625], [9.804, 9.065, 22.911], [1.566, 9.833, 17.367], [9.705, 2.786, 17.897], [0.416, 3.817, 22.623], [3.514, 9.679, 17.104], [1.886, 8.509, 20.309], [7.346, 4.622, 19.815], [3.141, 10.822, 22.427], [4.322, 9.286, 20.791], [1.89, 10.815, 24.012], [1.89, 7.314, 24.006], [7.141, 7.315, 24.014], [4.94, 5.662, 20.761], [5.374, 11.074, 19.594], [4.556, 9.067, 22.908], [3.896, 7.412, 20.114], [3.184, 9.067, 24.378], [8.996, 10.705, 20.269], [7.311, 6.526, 20.521], [8.508, 7.56, 19.371], [7.137, 3.815, 24.011], [4.005, 3.063, 16.565], [5.366, 3.739, 19.762], [9.3, 3.726, 19.627], [0.741, 2.066, 24.438], [5.454, 9.831, 17.877], [3.184, 5.565, 24.376], [9.804, 2.065, 22.911], [2.281, 10.389, 20.47], [5.993, 9.069, 24.439], [5.666, 3.814, 22.62], [7.096, 10.091, 19.985], [9.263, 2.142, 20.748], [9.006, 10.17, 18.325], [7.233, 8.863, 18.219], [3.142, 7.317, 22.422], [0.429, 7.321, 18.09], [5.668, 7.317, 22.624], [4.551, 2.065, 22.911], [0.743, 5.568, 24.436], [0.855, 3.804, 19.789], [8.392, 10.816, 22.427], [7.139, 10.816, 24.01], [9.802, 5.566, 22.911], [8.434, 9.065, 24.384], [10.62, 7.36, 19.984], [0.743, 9.063, 24.437], [1.992, 6.908, 17.019], [10.675, 0.665, 17.61], [1.313, 6.046, 15.332], [2.103, 5.987, 19.958], [0.594, 11.121, 19.621], [5.98, 7.6, 19.504], [8.39, 7.316, 22.428], [0.418, 7.315, 22.617], [5.992, 5.565, 24.435], [4.694, 2.067, 20.832], [3.387, 10.891, 18.927], [4.555, 5.565, 22.906], [5.99, 2.065, 24.437], [3.137, 3.811, 22.423], [3.183, 2.067, 24.386], [3.468, 7.794, 18.196], [8.388, 3.819, 22.426], [9.649, 5.651, 20.684], [5.67, 10.816, 22.618], [0.413, 4.154, 11.588], [1.621, 2.109, 16.832], [9.708, 4.174, 13.783], [7.507, 9.607, 16.241], [6.193, 2.178, 18.828], [4.733, 4.471, 16.494], [3.8, 5.575, 16.065], [3.483, 0.82, 15.738], [1.758, 4.918, 17.753], [2.03, 4.589, 19.265], [8.749, 9.425, 15.415], [2.34, 2.972, 14.678], [5.849, 4.296, 15.382], [9.509, 4.231, 12.322], [3.037, 6.777, 14.018], [9.878, 10.375, 15.771], [2.839, 2.191, 15.861], [3.327, 3.837, 19.367], [8.282, 6.639, 16.065], [7.209, 7.115, 17.005], [0.312, 4.039, 15.953], [5.359, 4.668, 17.838], [3.023, 8.255, 15.686], [8.429, 9.463, 13.948], [9.116, 5.508, 16.576], [9.229, 7.879, 15.684]]}, "notes_on_the_results": {"known_limit": "Where our DFT code holds a lanthanide's 4f shell in the core, it uses pslibrary's PAW files with an added f projector. That projector was set by agreement with VASP, so a repeat in VASP isn't wholly independent. "}, "run_times": ["melt and quench of 2 cells with the learned potential PET-MAD, 64 runs (170 atoms): 2,519 to 5,143 s each on 4 vCPUs (AMD EPYC, Intel Xeon).", "r²SCAN relaxation in our DFT code, 127 runs (170 atoms): 147 to 1,183 s each on 16 vCPUs (AMD EPYC, Intel Xeon).", "HSE06 single point in our DFT code, 4 runs (170 atoms): 701 to 963 s each on 16 vCPUs (Intel Xeon).", "r²SCAN relaxation in our DFT code (170 atoms): 905 s on 16 vCPUs (Intel Xeon)."]}